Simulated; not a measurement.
{"formula": "CsZnCrSe3", "space_group": "P2_1/m", "property": "relaxed structure and formation energy", "method": {"name": "r²SCAN+rVV10", "program": "dft"}, "notes": ["A learned potential took the relaxation's first steps, and DFT finished it. No distortion of lower symmetry was looked for, except any that an order of spins or orbitals brings, so the crystal may be unstable against one.", "The hull is built from a list of measured and predicted phases of these elements, in the same method. Most of those were relaxed by a learned potential and then loosely by DFT, which in a few left the potential's cell as it was.", "In our tests the cohesive energies of 22 transition metals missed by 0.4 eV per atom on average, and a compound carries its elements' errors in proportion.", "A label such as Se1 counts that element's sites, in the structure's order.", "Our list of phases has no other structure of this formula, so none was compared.", "Without a U, the gap in r²SCAN+rVV10 of a compound with moments on an open d shell can be several times too narrow.", "r²SCAN+rVV10 can choose the wrong magnetic order, or give one to a crystal that really has none."], "caution": "Some of these results are doubtful; see the notes after them.", "values": {"formation_energy_eV_per_atom": -1.025, "energy_above_hull_meV_per_atom": 36, "cohesive_energy_eV_per_atom": 3.41, "band_gap_eV": 1.24, "gap_is_direct": false, "least_direct_gap_eV": 1.31, "density_g_per_cm3": 5.07, "volume_Å3_per_atom": 26.58, "magnetic_order": "ferromagnetic", "kind_of_order_is_decided_in_this_method": false, "net_moment_μB_per_formula_unit": 3.0, "dimensions_of_bonding": 3, "is_polar": false, "nearest_neighbours_Å": {"Zn–Se": 2.38, "Cr–Se": 2.49, "Cs–Se": 3.53}, "neighbours": {"Cs": "8 Se (7 at 3.53 to 3.69 and 1 at 4.49 Å), 2 Cs at 3.89 Å and 3 Zn (2 at 4.09 and 1 at 4.33 Å) [1 more Se at 5.12 Å]", "Zn": "4 Se (1 at 2.38, 2 at 2.47 and 1 at 2.55 Å) and 2 Zn at 2.87 Å [ZnSe₄ tetrahedron, angles 104 to 115°]", "Cr": "6 Se at 2.49 to 2.76 Å [CrSe₆ octahedron, uneven bonds, angles 83 to 99°]", "Se1": "1 Zn at 2.38 Å, 2 Cr at 2.62 Å and 3 Cs (2 at 3.61 and 1 at 3.63 Å)", "Se2": "3 Cr (1 at 2.49 and 2 at 2.56 Å) and 2 Cs at 3.53 Å", "Se3": "3 Zn (2 at 2.47 and 1 at 2.55 Å), 1 Cr at 2.76 Å and 3 Cs (2 at 3.69 and 1 at 4.49 Å)"}, "shortest_distances_of_other_pairs_Å": {"Zn–Cr": 3.24, "Cr–Cr": 3.67}, "lowest_mixture_of_other_formulas": [{"formula": "CsCr3Se5", "space_group": "C2/m", "share_of_atoms": 0.5, "formation_energy_eV_per_atom": -1.013, "structure_is_by_analogy": true}, {"formula": "Cs2Zn3Se4", "space_group": "Ibam", "share_of_atoms": 0.5, "formation_energy_eV_per_atom": -1.108, "structure_is_by_analogy": true}], "energy_above_that_mixture_meV_per_atom": 36}, "structure": {"cell": {"a": 9, "b": 3.885, "c": 10.024, "beta": 114.5}, "sites": [["Cs", "2e", 0.2326, 0.25, 0.2545], ["Zn", "2e", 0.0817, 0.25, 0.6122], ["Cr", "2e", 0.6672, 0.25, 0.1362], ["Se", "2e", 0.1381, 0.25, 0.8658], ["Se", "2e", 0.5181, 0.25, 0.8648], ["Se", "2e", 0.7797, 0.25, 0.4372]], "relaxed_in": "r²SCAN+rVV10", "before_relaxation": {"source": "a calculated one from the Open Quantum Materials Database", "space_group": "P2_1/m", "cell": {"a": 9.105, "b": 3.942, "c": 10.213, "beta": 115}, "sites": [["Cs", "2e", 0.2319, 0.25, 0.2496], ["Zn", "2e", 0.083, 0.25, 0.6121], ["Cr", "2e", 0.6665, 0.25, 0.1364], ["Se", "2e", 0.1411, 0.25, 0.8645], ["Se", "2e", 0.5166, 0.25, 0.8689], ["Se", "2e", 0.7781, 0.25, 0.4356]]}}, "notes_on_the_results": {"notes": ["Through its 4 Se, Zn shares edges with 2 Zn and 2 Cr, and corners with 2 Zn (Zn–Se–Zn 104°) and 1 Cr. Through its 6 Se, Cr shares edges with 2 Zn and 4 Cr, and a corner with 1 Zn. That count leaves out Cs.", "The formation energy is relative to bcc Cs, hcp Zn, antiferromagnetic bcc Cr and trigonal Se.", "The magnetic order is undecided, since the lowest states are too close to rank with confidence.", "The gap depends on the order: in r²SCAN+rVV10 and on the same k-points, another state, with opposed spins and no net moment, has a gap that is 0.10 eV wider.", "The band gap is indirect, from Γ to the zone-boundary point k = (0, 0, 0.5). Both edges of the gap belong to the majority spin. The least direct gap within one spin lies at the zone-boundary point k = (0, 0, 0.5). Here k is in the reciprocal axes of the conventional cell."], "on_the_method": {"known_error": "On compounds with a large volume per atom in our tests, it missed measured formation enthalpies by 0.06 eV per atom and volumes by 1.7% on average. Its competing phases and elements may have used any of our builds. Put on one zero, their energies agreed within 0.13 meV per atom in nine of ten, but about one magnetic run in fifty ended in another state."}}, "run_times": {"relaxation_and_ground_state": ["The learned potential PET-OMat, first guess at the structure, which DFT may not use (12 atoms): 9 s on 4 vCPUs (AMD EPYC).", "r²SCAN+rVV10 single point, 6 runs (12 atoms): from 18 s (32 k-points, light settings) to 29 s (32 k-points, spin-polarised) on 4 vCPUs (Intel Xeon), summing to 2.3 min.", "r²SCAN+rVV10 single point, 11 runs (spin-polarised): from 4 s (24 atoms, 18 k-points, light settings) to 33 s (24 atoms, 60 k-points) on 16 vCPUs, summing to 2.8 min.", "r²SCAN+rVV10 relaxation (12 atoms, 32 k-points, spin-polarised, 5 steps): 18 s on 16 vCPUs (Intel Xeon).", "r²SCAN+rVV10 single point with band energies, 2 runs (12 atoms, 120 k-points, spin-polarised): 18 s (bands at 86 k-points) and 33 s (bands at 36 k-points) on 16 vCPUs.", "Together these used 73 vCPU-minutes."]}}